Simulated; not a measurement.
{"formula": "CuIn3P2Te2", "space_group": "P-4m2", "property": "point defect", "of": {"defect": "In vacancy", "site": ["In", "1d", 0, 0, 0.5]}, "method": {"name": "r²SCAN+rVV10 supercell at one k-point, searched from several starting structures in PBEsol, corrected for its size, and set against HSE06's band edges", "program": "VASP 6.6.1, with our DFT code for the band edges and the permittivity, and pydefect 0.10.1 for the correction", "known_error": "This sort of defect wasn't checked systematically, but donors' levels deeper than 0.1 eV were 0.4 eV from measured ones on average, and anion vacancies' 0.6 eV; formation energies were 0.5 eV off for Schottky and Frenkel pairs, nearly all in halides, and a like calculation of neutral oxygen vacancies was 0.8 eV off."}, "notes": ["Charges from +1 to −3 were calculated, in a supercell of 48 atoms whose images lie 9.5 Å apart. There, at one mean-value k-point, away from Γ, VASP relaxed 18 defect structures with PBEsol, and then, with r²SCAN+rVV10, the best at each charge that the defect held. A relaxation stops, often at its first step in the second functional, once it is predicted to gain under 4 meV more in the first or 8 meV in the second, and that gain is counted. One that runs out of steps may have up to 50 meV left. The size correction (after Kumagai and Oba) uses a static permittivity of 12.0 to 12.2 by axis, from our DFT code's perturbation theory with r²SCAN. That functional gives this crystal a direct gap of only 0.32 eV, so the permittivity is a rough one, from a coarse k-mesh that avoids the points of high symmetry. Of two sites it is on the one that is lowest at a charge of −3, by 0.09 eV in PBEsol. Its other charges were started only there, and on another site its levels may differ.", "At a charge of −1 or above, the vacancy's holes can bond the anions around it in many ways. So further starting structures brought those anions together, or moved one towards the empty site. The most promising new structures, if any, were also relaxed in r²SCAN+rVV10, and count where it finds them clearly lower. A still lower one isn't ruled out.", "The remaining notes are on the crystal's structure and ground state.", "The ground state's two gaps alone don't show whether spin–orbit coupling has inverted the bands.", "r²SCAN+rVV10 puts Cu's and Ag's filled d levels too high, so such a compound's gap is typically 0.6 to 1.1 eV too narrow, and can close.", "With spin–orbit coupling a gap in r²SCAN+rVV10 is usually too narrow, unless the bands are inverted, so it needn't be nearer the real one than the gap without."], "caution": "Some of these results are doubtful; see the notes after them.", "values": {"host_band_gap_eV": 0.8, "stable_charges": [-2, -3], "further_charges_may_be_stable": true, "transition_levels": [{"charges": "-2/-3", "above_valence_band_eV": null, "below_conduction_band_eV": null}], "formation_energy_with_fermi_level_at_valence_band_top_eV": {"-2": null, "-3": 4.1}, "formation_energy_with_fermi_level_in_mid_gap_eV": 2.9, "growth_for_these_energies": {"favours_the_defect": "most", "chemical_potentials_from_elements_at_0_K_eV": {"In": -0.48}, "in_equilibrium_with": ["the phases into which the crystal would decompose, in its place", "solid Cu₂P from Alexandria", "solid InP from the Materials Project", "solid InTe (structure by analogy)", "solid CuIn₅Te₈ from the Materials Project"]}}, "structure": {"cell": {"a": 4.262, "c": 12.137}, "sites": [["Cu", "1a", 0, 0, 0], ["In", "1d", 0, 0, 0.5], ["In", "2f", 0.5, 0.5, 0.2639], ["P", "2g", 0, 0.5, 0.3817], ["Te", "2g", 0, 0.5, 0.8845]], "relaxed_in": "r²SCAN+rVV10", "starting_structure": "a calculated one, made by putting other elements into a structure from the Materials Project or the Crystallography Open Database and relaxing it with the learned potential PET-OMat"}, "ground_state": {"method": "r²SCAN+rVV10", "program": "our DFT code", "energy_above_hull_meV_per_atom": 12, "magnetic_order": "none"}, "notes_on_the_results": {"notes": ["Aligned by the mean electrostatic potential, HSE06's valence-band top lies 0.38 eV below r²SCAN+rVV10's, and its conduction-band bottom 0.11 eV above r²SCAN+rVV10's, whose gap is 0.31 eV with the supercell's settings. These values leave out spin–orbit coupling, which narrows the ground state's gap by 0.12 eV. Unless it is said below, a deep level stays put while those edges move, so its depth changes by that edge's shift.", "The level (−2/−3) isn't settled: at a charge of −2, no state was found that holds its hole, but with a calculated band mass of 0.46 free-electron masses that would be bound too tightly for a hydrogen-like model. Whatever that state's energy, the charges −1 and −3 cross 0.22 eV above the valence-band top and 0.58 eV below the conduction-band bottom.", "At a charge of −3, its 4 nearest P (at first 2.57 Å away) move about 0.25 Å inwards. At a charge of −1, one P atom nearby moves 2.6 Å, into the empty site, and then has 3 P at 2.25 to 2.36 Å.", "These energies put the crystal 12 meV per atom above its competing phases of other formulas, which is within the functional's error, so it is taken as level with them, which narrows the chemical potentials' range or fixes them.", "These further numbers aren't settled. A state at a charge of +1 isn't counted, since a carrier is too loosely held for this method to be trusted on its energy. If it is counted, then by r²SCAN+rVV10's own states, at +1, −1 and −3, (+1/−1) lies 0.11 eV above the valence-band top. A carrier in a wide orbital is counted from its band edge there, and moves with it from r²SCAN to HSE06. The energy of so spread a hole depends on the cell. At its one k-point, the perfect crystal's highest filled level lies 0.15 eV below the valence-band top. With a calculated band mass of 0.46 free-electron masses, a hydrogen-like model would bind the hole at a charge of −2 by roughly 0.39 eV, though it doesn't hold for so tight an orbit.", "With the Fermi level at the conduction-band bottom, Cu on In's site and a distant vacancy of Cu together cost 1.7 eV less, so there this vacancy may turn into such a pair. Whether a charge more positive than −2 is stable isn't known, since that turns on an energy that this method can't give.", "These numbers aren't settled, and are only for information. With the Fermi level at the valence-band top, the formation energy came out at 3.62 eV at a charge of 0, 3.66 eV at −1 and 3.85 eV or less at −2. A bound isn't a run's energy, but that of the next charge with a weakly bound carrier added. Counted from the valence-band top, the runs put the level (0/−1) at 0.04 eV.", "The size correction reaches 1.8 eV, so the energy at a charge of −3 is less sure. At a charge of −1 it has in effect become P on In's site beside a vacancy of P. No barrier to that change was calculated, so a plain vacancy may persist, with other levels. Only the nearest neighbours are listed, so longer bonds may be left out."]}, "run_times": {"this_property": ["Our DFT code, r²SCAN single point, 2 runs (8 atoms): 10 s (50 k-points) and 14 s (243 k-points) on 4 vCPUs (AMD EPYC).", "Our DFT code, r²SCAN single point with band energies, 4 runs (8 atoms): from 10 s (147 k-points, bands at 4 k-points) to 25 s (100 k-points, bands at 78 k-points) on 4 vCPUs (AMD EPYC), summing to 58 s.", "Our DFT code, HSE06 single point with band energies (8 atoms, 147 k-points, bands at 3 k-points): 2.2 min on 16 vCPUs (AMD EPYC).", "Our DFT code, HSE06 single point (8 atoms, 147 k-points): 69 s on 16 vCPUs (AMD EPYC).", "Our DFT code, r²SCAN DFPT permittivity and Born charges with their ground state (8 atoms, 36 k-points): 4.1 min on 4 vCPUs (AMD EPYC).", "Our DFT code, r²SCAN DFPT Γ-point phonons with their ground state (8 atoms, 36 k-points): 12 min on 4 vCPUs (AMD EPYC).", "pydefect, finite-size charge corrections, 19 runs: 2 to 3 s each on 4 vCPUs, summing to 50 s.", "Its runs, timed or not, include those on the perfect crystal, and any on an element, but not those behind its hull of competing phases."]}}